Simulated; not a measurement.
{"formula": "CaLa2SnO6", "space_group": "R-3", "property": "Bader charges", "method": {"name": "r²SCAN, with Bader's analysis of the density", "program": "our DFT code", "known_error": "In our tests on over 100 crystals, our DFT code's and VASP's mean charges of an element differed by 0.01 e in the median, and by about 0.3 e at most, in perchlorates, where our DFT code's match a calculation with all the electrons."}, "notes": ["A Bader charge is not an oxidation state: in a salt it's usually smaller, and in an alloy it also counts how the atoms share the space.", "Our own script averages the atoms' charges, and gives any maximum of the density on a bond between two like atoms of a non-metal or metalloid to those atoms.", "The values leave out spin–orbit coupling.", "The remaining notes are on the crystal's structure and ground state.", "The gap in r²SCAN is typically 20 to 30% too narrow, by our tests."], "structure": {"cell": {"a": 5.954, "c": 14.149}, "sites": [["Ca", "3a", 0, 0, 0], ["La", "6c", 0, 0, 0.2634], ["Sn", "3b", 0, 0, 0.5], ["O", "18f", 0.0324, 0.4108, 0.2522]], "relaxed_in": "r²SCAN", "starting_structure": "a calculated one from the Materials Project"}, "values": {"mean_charges_e": {"Ca": 1.56, "La": 2.13, "Sn": 2.53, "O": -1.39}, "mean_basin_volumes_Å3": {"Ca": 11.0, "La": 19.3, "Sn": 9.6, "O": 14.2}}, "ground_state": {"method": "r²SCAN", "program": "our DFT code", "energy_above_hull_meV_per_atom": 32, "magnetic_order": "none"}, "notes_on_the_results": {"notes": ["The remaining notes are on the crystal's structure and ground state.", "The crystal lies 32 meV per atom above another structure of this formula, one from our own calculations in space group P2_1/c."]}, "run_times": {"this_property": ["Our DFT code, r²SCAN single point with Bader charges (10 atoms, 7×7×7 k-mesh): 9 s on 4 vCPUs (AMD EPYC)."]}}